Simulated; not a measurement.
{"formula": "SrLaCuTe3", "space_group": "Pnma", "property": "electric field gradients and quadrupole couplings", "method": {"name": "r²SCAN+rVV10", "program": "dft", "known_error": "In our tests on 74 crystals, 83 quadrupole couplings of various elements lay typically 10% from the measured ones, and within 25% four times in five, though small ones can be far off."}, "notes": ["The gradients are for atoms at rest. Vzz is the tensor's principal value of largest size. A coupling is the size of eQVzz/h, for the isotope's tabulated quadrupole moment Q (Stone, IAEA, INDC(NDS)-0833, 2021). A site's number counts its element's sites in the structure's order.", "Spin–orbit coupling is left out, which can move the gradients at and beside Te. In our tests it moved some heavy elements' by next to nothing, and Bi's in Bi₂Se₃ by over half.", "The remaining notes are on the crystal's structure and ground state.", "r²SCAN+rVV10 puts Cu's and Ag's filled d levels too high, so such a compound's gap is typically 0.6 to 1.1 eV too narrow, and can close.", "With spin–orbit coupling a gap in r²SCAN+rVV10 is usually too narrow, so it needn't be nearer the real one than the gap without."], "caution": "Some of these results are doubtful; see the notes after them.", "values": {"sites": {"Sr": {"Vzz_1e21_V_per_m2": -1.99, "asymmetry": 0.16, "isotope": "87Sr", "quadrupole_coupling_size_MHz": 14.7, "highest_NQR_line_MHz": 2.44}, "La": {"Vzz_1e21_V_per_m2": 1.37, "asymmetry": 0.67, "isotope": "139La", "quadrupole_coupling_size_MHz": 6.81, "highest_NQR_line_MHz": 1.39}, "Cu": {"Vzz_1e21_V_per_m2": -0.89, "asymmetry": 0.25, "Vzz_axis": "at 12° to its shortest bond (to Te)", "isotope": "63Cu", "quadrupole_coupling_size_MHz": 4.71, "highest_NQR_line_MHz": 2.38}, "Te1": {"Vzz_1e21_V_per_m2": 15.4, "asymmetry": 0.12}, "Te2": {"Vzz_1e21_V_per_m2": -14.6, "asymmetry": 0.88}, "Te3": {"Vzz_1e21_V_per_m2": 13.3, "asymmetry": 0.14}}}, "structure": {"cell": {"a": 11.88, "b": 4.427, "c": 14.418}, "sites": [["Sr", "4c", 0.2165, 0.25, -0.0004], ["La", "4c", 0.4812, 0.25, 0.2375], ["Cu", "4c", 0.2639, 0.25, 0.7201], ["Te", "4c", 0.102, 0.25, 0.5962], ["Te", "4c", 0.2376, 0.25, 0.3274], ["Te", "4c", 0.4458, 0.25, 0.6129]], "relaxed_in": "r²SCAN+rVV10", "starting_structure": "a calculated one from the Open Quantum Materials Database"}, "ground_state": {"method": "r²SCAN+rVV10", "program": "dft", "energy_above_hull_meV_per_atom": 37, "magnetic_order": "none"}, "notes_on_the_results": {"notes": ["By Löwdin's projections, Cu's d orbitals hold 9.83 electrons, and dxy + dx²−y² − (dxz + dyz)/2 − dz² is +0.01, with z along the axis of Vzz. These counts move charge from anions to cations, so they compare only between sites with like neighbours, and to about 0.03 electron. A positive imbalance makes Vzz more positive, but uneven p orbitals, which aren't counted, often outweigh it.", "Where the asymmetry is near 1, Vzz's sign and axis say little.", "The remaining notes are on the crystal's structure and ground state.", "The ground state's band edges weren't searched for again with spin–orbit coupling, so its gap with that may be too wide."]}, "run_times": {"this_property": ["r²SCAN+rVV10 single point with electric field gradients (24 atoms, 60 k-points): 43 s on 16 vCPUs (Intel Xeon).", "r²SCAN+rVV10 single point (24 atoms, 60 k-points): 59 s on 16 vCPUs (Intel Xeon).", "Together these used 27 vCPU-minutes."]}}